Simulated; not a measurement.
{"formula": "Pd3Pt2Cu", "space_group": "P4/mmm", "property": "relaxed structure and formation energy", "method": {"name": "r²SCAN", "program": "dft", "known_error": "On alloys and other crystals with few anions or none in our tests, it missed measured formation enthalpies by 0.05 eV per atom and volumes by 1.5% on average. Its competing phases and elements may have used any of our builds. Put on one zero, their energies agreed within 0.13 meV per atom in nine of ten, but about one magnetic run in fifty ended in another state."}, "notes": ["A learned potential took the relaxation's first steps, and DFT finished it. No distortion of lower symmetry was looked for, except any that an order of spins or orbitals brings, so the crystal may be unstable against one.", "The values with spin–orbit coupling rest on a further run, with no atom moved and the spins started along c. All the others leave it out.", "The hull is built from a list of measured and predicted phases of these elements, in the same method. Most of those were relaxed by a learned potential and then loosely by DFT, which in a few left the potential's cell as it was.", "In our tests the cohesive energies of 22 transition metals missed by 0.4 eV per atom on average, and a compound carries its elements' errors in proportion.", "The states at the Fermi level are averaged over about 0.1 eV.", "A label such as Pd1 counts that element's sites, in the structure's order.", "The formation energy is relative to fcc Pd (ferromagnetic in r²SCAN, unlike the real metal; the moments lower that metal by about 10 meV per Pd atom), fcc Pt and fcc Cu.", "Our list of phases has no other structure of this formula, so none was compared."], "caution": "Some of these results are doubtful; see the notes after them.", "values": {"formation_energy_eV_per_atom": -0.058, "energy_above_hull_meV_per_atom": 27, "cohesive_energy_eV_per_atom": 4.65, "band_gap_eV": 0.0, "states_at_fermi_level_per_eV_per_atom": 1.23, "unenhanced_sommerfeld_coefficient_mJ_per_K2_per_mol_of_atoms": 2.89, "density_g_per_cm3": 14.78, "volume_Å3_per_atom": 14.47, "magnetic_order": "ferromagnetic", "kind_of_order_is_decided_in_this_method": false, "net_moment_μB_per_formula_unit": 1.22, "formation_energy_with_spin_orbit_eV_per_atom": -0.064, "band_gap_with_spin_orbit_eV": 0.0, "states_at_fermi_level_with_spin_orbit_per_eV_per_atom": 1.33, "dimensions_of_bonding": 3, "is_polar": false, "nearest_neighbours_Å": {"Pd–Cu": 2.61, "Pd–Pd": 2.76, "Pt–Pt": 2.76}, "neighbours": {"Pd1": "4 Pd at 2.76 Å and 8 Pt at 2.77 Å [cuboctahedron]", "Pd2": "4 Cu at 2.61 Å, 4 Pd at 2.76 Å and 4 Pt at 2.79 Å [cuboctahedron]", "Pt": "4 Pt at 2.76 Å and 8 Pd (4 at 2.77 and 4 at 2.79 Å) [cuboctahedron]", "Cu": "8 Pd at 2.61 Å and 4 Cu at 2.76 Å [cuboctahedron]"}, "shortest_distances_of_other_pairs_Å": {"Pt–Cu": 3.73}, "lowest_mixture_of_other_formulas": [{"formula": "Pd5Pt2Cu", "space_group": "Immm", "share_of_atoms": 0.667, "formation_energy_eV_per_atom": -0.067, "structure_is_by_analogy": true}, {"formula": "PdPt2Cu", "space_group": "Imma", "share_of_atoms": 0.333, "formation_energy_eV_per_atom": -0.122, "structure_is_by_analogy": true}], "energy_above_that_mixture_meV_per_atom": 27}, "structure": {"cell": {"a": 2.76, "c": 11.396}, "sites": [["Pd", "1a", 0, 0, 0], ["Pd", "2g", 0, 0, 0.3481], ["Pt", "2h", 0.5, 0.5, 0.173], ["Cu", "1d", 0.5, 0.5, 0.5]], "relaxed_in": "r²SCAN", "before_relaxation": {"source": "a calculated one from the Alexandria database", "space_group": "P4/mmm", "cell": {"a": 2.785, "c": 11.546}, "sites": [["Pd", "1a", 0, 0, 0], ["Pd", "2g", 0, 0, 0.3466], ["Pt", "2h", 0.5, 0.5, 0.1722], ["Cu", "1d", 0.5, 0.5, 0.5]]}}, "notes_on_the_results": {"notes": ["The relaxed crystal is itself among the listed phases, one from Alexandria.", "The magnetic order is undecided, since the lowest states are too close to rank with confidence. DFT often gives a metal weak moments that the real one lacks, so this one's may not be real.", "Spin–orbit coupling takes its largest spin moment from 0.40 to 0.19 μB."]}, "run_times": {"relaxation_and_ground_state": ["The learned potential PET-MAD, first guess at the structure, which DFT may not use (6 atoms): 10 s on 4 vCPUs (Intel Xeon).", "r²SCAN single point, 11 runs: from 7 s (6 atoms, 507 k-points, light settings) to 60 s (12 atoms, 196 k-points, spin-polarised, light settings) on 4 vCPUs (Intel Xeon), summing to 4.2 min.", "r²SCAN relaxation, 3 runs (6 atoms): from 8 s (484 k-points, spin-polarised, 4 steps) to 12 s (972 k-points, spin-polarised, 5 steps) on 16 vCPUs, summing to 29 s.", "r²SCAN single point, 6 runs (12 atoms, spin-polarised, light settings): from 2.5 min to 4.0 min (both of those: 200 k-points) on 4 vCPUs (Intel Xeon), summing to 19 min.", "r²SCAN single point, 2 runs (12 atoms, 200 k-points, spin-polarised, light settings): 20 to 28 s each on 16 vCPUs (AMD EPYC).", "r²SCAN single point with band energies (6 atoms, 972 k-points, bands at 241 k-points, spin-polarised): 21 s on 16 vCPUs (Intel Xeon).", "r²SCAN single point with density of states (6 atoms, 363 k-points, 2,904-point k-mesh for the density of states, spin-polarised): 17 s on 16 vCPUs (Intel Xeon).", "r²SCAN+SOC single point with density of states (6 atoms, 363 k-points, 2,904-point k-mesh for the density of states): 67 s on 16 vCPUs (Intel Xeon).", "Together these used 2.4 vCPU-hours."]}}